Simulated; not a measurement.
{"formula": "AlH3", "space_group": "Pnnm", "property": "elastic stiffness", "method": {"name": "r²SCAN, from the stresses under strains of about 1% with the atoms relaxed, at 0 K", "program": "dft", "known_error": "In our tests of r²SCAN on semiconductors and insulators without moments, the bulk modulus was typically 6% from the measured one (167 crystals), and the shear modulus 4%, mostly too high (57)."}, "notes": ["The constants are the independent ones, in Voigt's notation, with x along a and y in the plane of a and b.", "The first three moduli are a polycrystal's, as Hill's means of Reuss's and Voigt's bounds, and they give the sound speeds and the Debye temperature. The hydrostatic bulk modulus is a single crystal's, in the limit of zero pressure. The minimum conductivity is Cahill's estimate of what vibrations alone would carry in the same solid fully disordered, at high temperature, and isn't the crystal's.", "An elastically stable crystal can still have unstable vibrations.", "The remaining notes are on the crystal's structure and ground state.", "A real form can lie above another if it is made at high pressure or temperature. DFT can also misrank two forms, as r²SCAN puts rutile above anatase, and hcp Co above bcc.", "The gap in r²SCAN is typically 20 to 30% too narrow, by our tests."], "values": {"bulk_modulus_GPa": 47.0, "shear_modulus_GPa": 32.3, "young_modulus_GPa": 78.8, "poisson_ratio": 0.22, "elastically_stable": true, "elastic_constants_GPa": {"C11": 97.2, "C12": 37.3, "C13": 9.1, "C22": 87.8, "C23": 9.8, "C33": 126, "C44": 19.5, "C55": 30.7, "C66": 36.3}, "density_g_per_cm3": 1.31, "hydrostatic_bulk_modulus_GPa": 47.0, "bulk_modulus_bounds_GPa": [47.0, 47.1], "shear_modulus_bounds_GPa": [30.3, 34.3], "universal_anisotropy_index": 0.67, "bulk_over_shear_modulus": 1.46, "young_moduli_along_x_y_z_GPa": [81.2, 73.2, 125], "linear_compressibilities_along_x_y_z_per_TPa": [6.66, 7.8, 6.83], "longitudinal_sound_speed_km_per_s": 8.28, "transverse_sound_speed_km_per_s": 4.96, "mean_sound_speed_km_per_s": 5.48, "debye_temperature_K": 772, "minimum_lattice_thermal_conductivity_W_per_m_K": 2.3}, "measured": ["Measured on AlH3 (R-3c): bulk modulus 47.9 GPa (298 K, DAC XRD compression).", "Measured on AlH3 (R-3c): density 1.42 g/cm³.", "Measured on AlH3 (R-3c): density 1.48 g/cm³.", "Measured on AlH3 (α, R-3c): density 1.477 g/cm³."], "structure": {"cell": {"a": 5.383, "b": 7.342, "c": 5.753}, "sites": [["Al", "2a", 0, 0, 0], ["Al", "4g", 0.2882, 0.4138, 0], ["H", "2c", 0, 0.5, 0], ["H", "4g", 0.1768, 0.1982, 0], ["H", "4g", 0.4009, 0.6377, 0], ["H", "8h", 0.2017, 0.9148, 0.2017]], "relaxed_in": "r²SCAN", "starting_structure": "a measured one from the Crystallography Open Database"}, "ground_state": {"method": "r²SCAN", "program": "dft", "energy_above_hull_meV_per_atom": 15, "magnetic_order": "none"}, "notes_on_the_results": {"notes": ["The remaining notes are on the crystal's structure and ground state.", "The crystal lies 15 meV per atom above another structure of this formula, one from the Materials Project in space group R-3c."]}, "run_times": {"this_property": ["r²SCAN relaxation in a fixed cell for the elastic constants, 7 runs (24 atoms, 96 k-points): from 6 s (5 steps) to 12 s (4 steps) on 16 vCPUs, summing to 67 s."]}}